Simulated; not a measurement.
{"film": "hydrogenated amorphous silicon carbonitride (SiCN:H) with 39% H", "gas": "HF", "bond": "Si–CH₃", "reaction": "Si–CH₃ + HF → Si–F + CH₄", "method": "Plane-wave PAW DFT in VASP 6.6.1, at Γ, in fixed periodic cells with one molecule and no spin. The learned potential PET-MAD, with D3(BJ), proposed paths from each bond's roomiest sides, chose the bonds that DFT repeats, and chose the optimiser's steps. r²SCAN+rVV10 converged every minimum and saddle on its own forces at 400 eV, and relaxed down both sides of each saddle. Vibrations, and the energies that an outcome or a doubt quotes, are also at those settings. The other energies are single points at those structures, at 600 eV and with harder PAW datasets for most non-metals, in r²SCAN+rVV10, r²SCAN, rev-vdW-DF2 and PBE0-D3(BJ), of which the last three may prefer other structures. The top and the products were also tried as a triplet and with opposed spins, in r²SCAN+rVV10.", "cells": "The film is modelled by 5 periodic cells, with no surface, which were chosen from 12 for a low energy and a wide gap. Each was built from chosen groups, with no dangling bond, by Wooten, Winer and Weaire's bond switching on our own rough springs, at a chosen 1.9 g/cm³, so its chemistry is assumed, and a deposited film has more defects. The learned potential PET-MAD-S 1.6 then relaxed each, with or without a brief anneal, and kept whichever of 50 or more local disturbances lowered it, and r²SCAN+rVV10 relaxed it to zero stress. This record uses 5 of them, with their atoms relaxed again in VASP.", "atoms_in_a_cell": {"Si": 36, "N": 22, "C": 28, "H": 54}, "check_against_measurements": "These reactions missed our check against the literature, which is thin, and covers only H₂O and H₂ at Si–O, Ge–O, Si–Si and Si–N. With zero-point energies, r²SCAN+rVV10's lowest energies of reaction were 0.5 to 1.6 eV under four measured enthalpies, in silica, a sodium silicate and amorphous silicon, with one sign right. That mean error of 1.1 eV, or 530% of their size, misses both our first mark of 35% and the looser 0.3 eV that replaced it. Looking afterwards, we found each measured value between our lowest and typical ones, so these quickly made cells' most strained bonds are probably weaker than those that such measurements see. Only two of three measured orders were right, as H₂ came out harder to free from silicon than from its nitride. Two barriers met their mark of 25% on average, which says little: H₂'s release from silicon was 36% too high, and SiO₂'s typical barrier for H₂O matched a value that a model only extrapolates from the growth of cracks.", "known_errors": "In 14 such reactions of small molecules, all four functionals put the top too low against CCSD(T), by 0.16 to 0.23 eV on average (12 to 18%). So their agreement doesn't bound the error, and a rate may be 10³ to 10⁴ times too high at 25 °C, though tunnelling would raise the true one. Their energies of reaction were 0.03 to 0.05 eV off (4 to 8%). At 26 bonds in films, none of them a sulphide or selenide, our second DFT code agreed in r²SCAN+rVV10 to about 0.01 eV (1 to 2%). So did a 2×2×2 mesh, but for In₂O₃ and silicon's Si–Si, where it was 0.05 to 0.08 eV higher (3 to 13%). The search can miss the molecule's lowest pose near a bond, which leaves a barrier too low. The rest is by the learned potential. In a cell twice as wide, tops moved by 0.05 eV on average (3%) and products by 0.08 eV (13%), mostly down. The choice of random bonds leaves a typical value unsure by about 0.2 eV (11% of a top, and 27% of an energy of reaction), and a lowest value depends on these cells' few most strained bonds. In eight cases of silicon's compounds with no metal, a search with twice the effort moved no lowest or median top or energy of reaction by over 0.07 eV (7% of their mean size).", "definitions": "The molecule H–Y splits across one of the film's bonds M–X, to give M–Y and X–H. Here M is Si, X is C, and Y is the molecule's F. Energies over the free gas include the strain of making room in a cell of fixed volume, which a surface would spare, and which can outweigh the bonds' own energies in a dense film or for a large molecule. The molecule reacts alone, inside the film. A second molecule, a surface, a charge or a radical can lower the barrier greatly. Other reactions, as where H goes to an atom that isn't bonded to M, weren't searched, and may be easier or end lower. These products too may lie lower once they have moved further apart. The top is the path's highest saddle, and the barrier counts from the lowest minimum found before it, which is usually the intact molecule near the bond or bound to M. Its way through the film to that minimum isn't included, and may be the slower step. The potential also proposed other forms of the molecule and of the products near the path's two ends, and the ways between those and the path weren't followed. The energy of reaction is that of the products' lowest form found, with the molecule that leaves taken to the gas. Where the film relaxed lower once the gas was taken away, energies count from that. Rates are for one bond, by harmonic transition-state theory, with no tunnelling or back reaction. Only the molecule, M, X and X's own H vibrate, none more softly than 60 cm⁻¹. A prefactor goes with the barrier as given, and so holds the zero-point term. The rate at 1 bar is the rate once there times the chance that a molecule is there, in equilibrium with an ideal gas, and free energies have each gas at 1 bar. The film needn't last at these temperatures.", "search": "The cells have 20 such bonds. The potential searched 20 at random. At the random ones it found a saddle at 20. Those counts aren't DFT's. At each bond with a barrier the potential then tried eight more poses of the intact molecule, and any in which the film had moved far or settled was passed over. DFT relaxed the lowest if it looked likely to add at least 0.08 eV and a tenth to the barrier, beyond any lasting change of the film at the path's start. ", "summary_eV": {"the lowest top over the free gas": {"r²SCAN+rVV10": 1.01, "r²SCAN": 1.16, "rev-vdW-DF2": 1.01, "PBE0-D3(BJ)": 1.18}, "the barrier at the bond with the lowest top": {"r²SCAN+rVV10": 1.79, "r²SCAN": 1.78, "rev-vdW-DF2": 1.7, "PBE0-D3(BJ)": 1.85}, "the lowest energy of reaction": {"r²SCAN+rVV10": -2.21, "r²SCAN": -2.37, "rev-vdW-DF2": -2.09, "PBE0-D3(BJ)": -1.95}, "a typical top over the free gas": {"r²SCAN+rVV10": 1.41, "r²SCAN": 1.56, "rev-vdW-DF2": 1.43, "PBE0-D3(BJ)": 1.59, "note": "It's over 3 bonds."}, "a typical barrier": {"r²SCAN+rVV10": 1.86, "r²SCAN": 1.87, "rev-vdW-DF2": 1.8, "PBE0-D3(BJ)": 1.96, "note": "It's over 3 bonds."}, "a typical energy of reaction": {"r²SCAN+rVV10": -1.69, "r²SCAN": -1.82, "rev-vdW-DF2": -1.54, "PBE0-D3(BJ)": -1.5, "note": "It's over 3 bonds."}}, "methods_agree_on": {"the sign of the lowest energy of reaction": true, "the sign of a typical energy of reaction": true, "the order of the bonds' tops": true, "the order of their energies of reaction": true}, "bonds": [{"cell": 1, "atoms_M_and_X": [11, 84], "chosen_for": "being typical", "outcome": "The path has one saddle. The barrier counts from another minimum of the molecule's, which lies 0.09 eV under the path's start.", "over_the_free_gas_and_the_bare_film_eV": {"before the top": {"r²SCAN+rVV10": -0.52, "r²SCAN": -0.37, "rev-vdW-DF2": -0.42, "PBE0-D3(BJ)": -0.44}, "top": {"r²SCAN+rVV10": 1.33, "r²SCAN": 1.49, "rev-vdW-DF2": 1.37, "PBE0-D3(BJ)": 1.54}, "products": {"r²SCAN+rVV10": -1.68, "r²SCAN": -1.8, "rev-vdW-DF2": -1.52, "PBE0-D3(BJ)": -1.51}}, "barrier_eV": {"r²SCAN+rVV10": 1.85, "r²SCAN": 1.87, "rev-vdW-DF2": 1.79, "PBE0-D3(BJ)": 1.97}, "r²SCAN+rVV10": {"zero-point_energies_to_add_eV": {"before the top": 0.07, "top": -0.03, "products": 0.04}, "top's_imaginary_wavenumber_with_the_rest_of_the_film_held_per_cm": 773, "bare_film": {"M's_neighbours_Å": "N 1.71, N 1.77, N 1.78, C 1.86", "X's_neighbours_Å": "H 1.10, H 1.10, H 1.10, Si 1.86", "angles_at_X_from_M_degrees": [109, 112, 113], "distances_Å": {"M–X": 1.86}, "Bader_charges": {"M": 3.03, "X": -0.72}, "gap_at_Γ_eV": {"r²SCAN+rVV10": 3.94, "PBE0-D3(BJ)": 5.49}}, "before the top": {"distances_Å": {"M–X": 1.86, "M–Y": 3.61, "Y–H": 0.99, "X–H": 3.62}, "Bader_charges": {"M": 3.03, "X": -0.72, "Y": -0.8, "H": 0.71}, "Y's_neighbours_Å": "H 0.99", "gap_at_Γ_eV": {"r²SCAN+rVV10": 4.02, "PBE0-D3(BJ)": 5.58}}, "top": {"distances_Å": {"M–X": 2.12, "M–Y": 2.0, "Y–H": 1.19, "X–H": 1.33}, "Bader_charges": {"M": 3.05, "X": -0.66, "Y": -0.8, "H": 0.49}, "gap_at_Γ_eV": {"r²SCAN+rVV10": 3.89, "PBE0-D3(BJ)": 5.44}}, "products": {"distances_Å": {"M–Y": 1.61}, "Bader_charges": {"M": 3.14, "Y": -0.86}, "Y's_neighbours_Å": "Si 1.61", "gap_at_Γ_eV": {"r²SCAN+rVV10": 4.01, "PBE0-D3(BJ)": 5.55}}, "atoms_about_M_at_the_top_Å": "Si(M) 0.00 0.00 0.00; N -1.20 -0.32 -1.21; N -0.62 -1.12 1.20; N 1.50 0.05 -0.99; H(H) 0.22 1.51 1.00; F(Y) 1.02 0.79 1.53; C(X) -0.73 1.98 0.20; H -1.60 -1.26 0.96; H -1.40 0.49 -1.78; H -0.59 2.29 -0.84; H -1.78 1.76 0.41; Si 2.39 -1.45 -0.98; H -0.46 2.86 0.80; H 1.78 2.67 -1.16; N 3.58 1.43 0.35; H 2.47 2.01 2.71; N 2.81 -0.63 3.24", "rates": {"25 °C": {"log10_prefactor_per_s": 14.1, "log10_rate_once_there_per_s": -17.2, "log10_rate_at_1_bar_per_s": -17.2, "its_range_over_the_methods": [-19.8, -16.9], "free_energy_of_reaction_eV": -1.65}, "400 °C": {"log10_prefactor_per_s": 13.4, "log10_rate_once_there_per_s": -0.5, "log10_rate_at_1_bar_per_s": -4.2, "its_range_over_the_methods": [-5.7, -4.2], "free_energy_of_reaction_eV": -1.62}, "900 °C": {"log10_prefactor_per_s": 13.2, "log10_rate_once_there_per_s": 5.2, "log10_rate_at_1_bar_per_s": 0.1, "its_range_over_the_methods": [-0.8, 0.1], "free_energy_of_reaction_eV": -1.55}}}}, {"cell": 2, "atoms_M_and_X": [26, 84], "chosen_for": "being typical", "outcome": "The path has one saddle. The barrier counts from another minimum of the molecule's, which lies 0.27 eV under the path's start.", "over_the_free_gas_and_the_bare_film_eV": {"before the top": {"r²SCAN+rVV10": -0.6, "r²SCAN": -0.46, "rev-vdW-DF2": -0.55, "PBE0-D3(BJ)": -0.51}, "top": {"r²SCAN+rVV10": 1.39, "r²SCAN": 1.54, "rev-vdW-DF2": 1.4, "PBE0-D3(BJ)": 1.55}, "products": {"r²SCAN+rVV10": -1.66, "r²SCAN": -1.78, "rev-vdW-DF2": -1.53, "PBE0-D3(BJ)": -1.46}}, "barrier_eV": {"r²SCAN+rVV10": 1.99, "r²SCAN": 2.0, "rev-vdW-DF2": 1.95, "PBE0-D3(BJ)": 2.06}, "r²SCAN+rVV10": {"zero-point_energies_to_add_eV": {"before the top": 0.07, "top": -0.02, "products": 0.03}, "top's_imaginary_wavenumber_with_the_rest_of_the_film_held_per_cm": 518, "bare_film": {"M's_neighbours_Å": "H 1.49, C 1.87, C 1.87, C 1.92", "X's_neighbours_Å": "H 1.09, H 1.09, H 1.10, Si 1.87", "angles_at_X_from_M_degrees": [105, 113, 114], "distances_Å": {"M–X": 1.87}, "Bader_charges": {"M": 2.74, "X": -0.72}, "gap_at_Γ_eV": {"r²SCAN+rVV10": 3.89, "PBE0-D3(BJ)": 5.46}}, "before the top": {"distances_Å": {"M–X": 1.87, "M–Y": 5.45, "Y–H": 0.99, "X–H": 5.18}, "Bader_charges": {"M": 2.74, "X": -0.72, "Y": -0.81, "H": 0.71}, "Y's_neighbours_Å": "H 0.99", "gap_at_Γ_eV": {"r²SCAN+rVV10": 4.06, "PBE0-D3(BJ)": 5.6}}, "top": {"distances_Å": {"M–X": 2.16, "M–Y": 2.26, "Y–H": 1.29, "X–H": 1.26}, "Bader_charges": {"M": 2.74, "X": -0.59, "Y": -0.79, "H": 0.37}, "gap_at_Γ_eV": {"r²SCAN+rVV10": 3.88, "PBE0-D3(BJ)": 5.41}}, "products": {"distances_Å": {"M–Y": 1.62}, "Bader_charges": {"M": 2.88, "Y": -0.87}, "Y's_neighbours_Å": "Si 1.62", "gap_at_Γ_eV": {"r²SCAN+rVV10": 3.91, "PBE0-D3(BJ)": 5.47}}, "atoms_about_M_at_the_top_Å": "Si(M) 0.00 0.00 0.00; H -1.28 -0.50 0.55; H(H) 1.54 -0.60 0.79; C 0.17 -0.65 -1.73; C -0.04 1.87 0.07; C(X) 0.80 -1.15 1.64; F(Y) 2.26 -0.01 -0.11; H 0.29 -1.74 -1.73; H 0.27 -0.56 2.40; H 0.27 -2.06 1.38; Si -1.75 2.14 -0.81; N -2.33 0.70 -1.63; H -2.01 0.39 2.19; H 1.76 -1.44 2.09; Si 1.59 0.10 -2.65; H 3.22 0.97 0.94; H 1.64 1.47 2.96; H 2.94 -0.30 -2.22; N 3.18 1.63 1.72; H 1.37 -0.65 4.47", "rates": {"25 °C": {"log10_prefactor_per_s": 13.9, "log10_rate_once_there_per_s": -19.8, "log10_rate_at_1_bar_per_s": -19.8, "its_range_over_the_methods": [-21.0, -19.1], "free_energy_of_reaction_eV": -1.63}, "400 °C": {"log10_prefactor_per_s": 13.2, "log10_rate_once_there_per_s": -1.8, "log10_rate_at_1_bar_per_s": -4.6, "its_range_over_the_methods": [-5.8, -4.6], "free_energy_of_reaction_eV": -1.62}, "900 °C": {"log10_prefactor_per_s": 13.0, "log10_rate_once_there_per_s": 4.4, "log10_rate_at_1_bar_per_s": -0.1, "its_range_over_the_methods": [-0.8, -0.1], "free_energy_of_reaction_eV": -1.56}}}}, {"cell": 3, "atoms_M_and_X": [3, 86], "chosen_for": "low products", "outcome": "The path has 2 saddles.", "over_the_free_gas_and_the_bare_film_eV": {"before the top": {"r²SCAN+rVV10": -0.13, "r²SCAN": 0.02, "rev-vdW-DF2": -0.03, "PBE0-D3(BJ)": -0.04}, "top": {"r²SCAN+rVV10": 1.69, "r²SCAN": 1.85, "rev-vdW-DF2": 1.69, "PBE0-D3(BJ)": 1.85}, "products": {"r²SCAN+rVV10": -2.21, "r²SCAN": -2.37, "rev-vdW-DF2": -2.09, "PBE0-D3(BJ)": -1.95}}, "barrier_eV": {"r²SCAN+rVV10": 1.82, "r²SCAN": 1.84, "rev-vdW-DF2": 1.72, "PBE0-D3(BJ)": 1.89}, "r²SCAN+rVV10": {"zero-point_energies_to_add_eV": {"before the top": 0.07, "top": 0.02, "products": 0.01}, "top's_imaginary_wavenumber_with_the_rest_of_the_film_held_per_cm": 218, "each_step's_start,_saddle_and_end_over_the_path's_start,_at_the_search's_settings,_eV": [[0.0, 1.76, 1.31], [1.31, 1.69, -1.31]], "bare_film": {"M's_neighbours_Å": "N 1.71, N 1.77, C 1.85, C 1.86", "X's_neighbours_Å": "H 1.09, H 1.09, H 1.10, Si 1.85", "angles_at_X_from_M_degrees": [108, 110, 114], "distances_Å": {"M–X": 1.85}, "Bader_charges": {"M": 2.96, "X": -0.75}, "gap_at_Γ_eV": {"r²SCAN+rVV10": 4.08, "PBE0-D3(BJ)": 5.67}}, "before the top": {"distances_Å": {"M–X": 1.84, "M–Y": 3.66, "Y–H": 0.97, "X–H": 2.98}, "Bader_charges": {"M": 2.95, "X": -0.76, "Y": -0.8, "H": 0.71}, "Y's_neighbours_Å": "H 0.97", "gap_at_Γ_eV": {"r²SCAN+rVV10": 4.04, "PBE0-D3(BJ)": 5.64}}, "top": {"distances_Å": {"M–X": 2.14, "M–Y": 2.67, "Y–H": 1.56, "X–H": 1.19}, "Bader_charges": {"M": 2.95, "X": -0.53, "Y": -0.8, "H": 0.27}, "gap_at_Γ_eV": {"r²SCAN+rVV10": 3.87, "PBE0-D3(BJ)": 5.48}}, "products": {"distances_Å": {"M–Y": 1.62}, "Bader_charges": {"M": 3.08, "Y": -0.88}, "Y's_neighbours_Å": "Si 1.62", "gap_at_Γ_eV": {"r²SCAN+rVV10": 4.09, "PBE0-D3(BJ)": 5.68}}, "atoms_about_M_at_the_top_Å": "Si(M) 0.00 0.00 0.00; N -1.38 -0.41 -0.89; N 0.89 -1.44 0.20; C 0.75 1.58 -0.49; H(H) 0.03 0.14 1.91; C(X) -1.12 0.44 1.77; H -1.47 1.18 1.06; H -1.62 0.34 -1.55; H -1.81 -0.41 1.83; F(Y) 1.54 -0.08 2.18; Si -1.55 -2.00 -1.43; Si 2.46 1.01 -1.21; Si 0.04 -2.83 0.77; Si 2.66 -1.55 0.26; H -1.12 1.01 2.70; N 3.33 0.03 -0.07; H 2.09 1.42 2.17; H -3.31 1.00 0.57; H 3.60 0.50 0.79; N 2.22 2.39 1.82; H -1.21 -2.32 2.77; H 0.76 0.75 3.68; H -1.04 -0.60 3.94; H 2.95 -1.79 2.72; C 3.30 -2.32 1.83", "rates": {"25 °C": {"log10_prefactor_per_s": 13.1, "log10_rate_once_there_per_s": -17.6, "log10_rate_at_1_bar_per_s": -23.1, "its_range_over_the_methods": [-25.9, -23.1], "free_energy_of_reaction_eV": -2.23}, "400 °C": {"log10_prefactor_per_s": 12.7, "log10_rate_once_there_per_s": -0.9, "log10_rate_at_1_bar_per_s": -7.2, "its_range_over_the_methods": [-8.5, -7.2], "free_energy_of_reaction_eV": -2.24}, "900 °C": {"log10_prefactor_per_s": 12.6, "log10_rate_once_there_per_s": 4.8, "log10_rate_at_1_bar_per_s": -1.7, "its_range_over_the_methods": [-2.4, -1.7], "free_energy_of_reaction_eV": -2.23}}}}, {"cell": 3, "atoms_M_and_X": [15, 84], "chosen_for": "a low top", "outcome": "The path has one saddle. The barrier counts from another minimum of the molecule's, which lies 0.53 eV under the path's start.", "over_the_free_gas_and_the_bare_film_eV": {"before the top": {"r²SCAN+rVV10": -0.77, "r²SCAN": -0.61, "rev-vdW-DF2": -0.69, "PBE0-D3(BJ)": -0.66}, "top": {"r²SCAN+rVV10": 1.01, "r²SCAN": 1.16, "rev-vdW-DF2": 1.01, "PBE0-D3(BJ)": 1.18}, "products": {"r²SCAN+rVV10": -1.64, "r²SCAN": -1.8, "rev-vdW-DF2": -1.49, "PBE0-D3(BJ)": -1.49}}, "barrier_eV": {"r²SCAN+rVV10": 1.79, "r²SCAN": 1.78, "rev-vdW-DF2": 1.7, "PBE0-D3(BJ)": 1.85}, "r²SCAN+rVV10": {"zero-point_energies_to_add_eV": {"before the top": 0.06, "top": 0.01, "products": 0.05}, "top's_imaginary_wavenumber_with_the_rest_of_the_film_held_per_cm": 389, "bare_film": {"M's_neighbours_Å": "N 1.73, N 1.77, C 1.87, C 1.90", "X's_neighbours_Å": "H 1.10, H 1.10, H 1.10, Si 1.87", "angles_at_X_from_M_degrees": [110, 111, 113], "distances_Å": {"M–X": 1.87}, "Bader_charges": {"M": 2.95, "X": -0.74}, "gap_at_Γ_eV": {"r²SCAN+rVV10": 4.08, "PBE0-D3(BJ)": 5.67}}, "before the top": {"distances_Å": {"M–X": 1.86, "M–Y": 4.05, "Y–H": 1.0, "X–H": 4.14}, "Bader_charges": {"M": 2.94, "X": -0.74, "Y": -0.81, "H": 0.7}, "Y's_neighbours_Å": "H 1.00", "gap_at_Γ_eV": {"r²SCAN+rVV10": 4.12, "PBE0-D3(BJ)": 5.69}}, "top": {"distances_Å": {"M–X": 2.12, "M–Y": 2.75, "Y–H": 1.32, "X–H": 1.25}, "Bader_charges": {"M": 2.92, "X": -0.63, "Y": -0.82, "H": 0.4}, "other_bonds_changed": {"made": {"Si–F(Y)": 1}}, "gap_at_Γ_eV": {"r²SCAN+rVV10": 4.08, "PBE0-D3(BJ)": 5.67}}, "products": {"distances_Å": {"M–Y": 1.62}, "Bader_charges": {"M": 3.06, "Y": -0.87}, "Y's_neighbours_Å": "Si 1.62", "gap_at_Γ_eV": {"r²SCAN+rVV10": 4.09, "PBE0-D3(BJ)": 5.68}}, "atoms_about_M_at_the_top_Å": "Si(M) 0.00 0.00 0.00; N 0.69 1.52 -0.36; N -1.68 0.10 0.31; C 0.52 -1.41 -1.12; H(H) 0.18 -0.91 1.71; C(X) 1.20 -0.20 1.74; H 2.02 -0.08 1.02; H 1.11 2.04 0.41; H 0.66 -0.92 -2.10; H 1.54 -1.69 -0.83; H 1.03 0.73 2.29; F(Y) -0.83 -1.72 1.97; H -0.55 1.31 -2.41; Si -0.27 2.44 -1.48; Si -2.42 -1.44 0.81; H 1.59 -0.95 2.44; C -1.84 -3.06 -0.08; H -1.55 -3.65 0.79; C -3.44 -1.68 2.35; H -2.92 -1.47 3.28; H -1.74 -4.04 2.88; H -0.29 -3.42 4.24", "rates": {"25 °C": {"log10_prefactor_per_s": 12.9, "log10_rate_once_there_per_s": -17.2, "log10_rate_at_1_bar_per_s": -17.2, "its_range_over_the_methods": [-18.3, -15.8], "free_energy_of_reaction_eV": -1.59}, "400 °C": {"log10_prefactor_per_s": 12.4, "log10_rate_once_there_per_s": -0.9, "log10_rate_at_1_bar_per_s": -2.5, "its_range_over_the_methods": [-3.8, -2.5], "free_energy_of_reaction_eV": -1.55}, "900 °C": {"log10_prefactor_per_s": 12.3, "log10_rate_once_there_per_s": 4.6, "log10_rate_at_1_bar_per_s": 0.8, "its_range_over_the_methods": [0.1, 0.8], "free_energy_of_reaction_eV": -1.45}}}}, {"cell": 4, "atoms_M_and_X": [20, 84], "chosen_for": "a low top", "outcome": "The path has one saddle. The barrier counts from another minimum of the molecule's, which lies 0.39 eV under the path's start.", "over_the_free_gas_and_the_bare_film_eV": {"before the top": {"r²SCAN+rVV10": -0.52, "r²SCAN": -0.39, "rev-vdW-DF2": -0.46, "PBE0-D3(BJ)": -0.45}, "top": {"r²SCAN+rVV10": 1.07, "r²SCAN": 1.22, "rev-vdW-DF2": 1.08, "PBE0-D3(BJ)": 1.25}, "products": {"r²SCAN+rVV10": -1.56, "r²SCAN": -1.71, "rev-vdW-DF2": -1.42, "PBE0-D3(BJ)": -1.38}}, "barrier_eV": {"r²SCAN+rVV10": 1.6, "r²SCAN": 1.61, "rev-vdW-DF2": 1.54, "PBE0-D3(BJ)": 1.7}, "r²SCAN+rVV10": {"zero-point_energies_to_add_eV": {"before the top": 0.06, "top": -0.01, "products": 0.04}, "top's_imaginary_wavenumber_with_the_rest_of_the_film_held_per_cm": 529, "bare_film": {"M's_neighbours_Å": "N 1.71, N 1.74, C 1.84, C 1.86", "X's_neighbours_Å": "H 1.10, H 1.10, H 1.10, Si 1.86", "angles_at_X_from_M_degrees": [110, 111, 112], "distances_Å": {"M–X": 1.86}, "Bader_charges": {"M": 2.98, "X": -0.79}, "gap_at_Γ_eV": {"r²SCAN+rVV10": 3.81, "PBE0-D3(BJ)": 5.39}}, "before the top": {"distances_Å": {"M–X": 1.85, "M–Y": 3.08, "Y–H": 0.99, "X–H": 2.91}, "Bader_charges": {"M": 2.96, "X": -0.79, "Y": -0.8, "H": 0.7}, "Y's_neighbours_Å": "H 0.99", "gap_at_Γ_eV": {"r²SCAN+rVV10": 3.92, "PBE0-D3(BJ)": 5.49}}, "top": {"distances_Å": {"M–X": 2.14, "M–Y": 2.12, "Y–H": 1.31, "X–H": 1.25}, "Bader_charges": {"M": 2.98, "X": -0.68, "Y": -0.8, "H": 0.38}, "gap_at_Γ_eV": {"r²SCAN+rVV10": 3.82, "PBE0-D3(BJ)": 5.41}}, "products": {"distances_Å": {"M–Y": 1.61}, "Bader_charges": {"M": 3.09, "Y": -0.87}, "Y's_neighbours_Å": "Si 1.61", "gap_at_Γ_eV": {"r²SCAN+rVV10": 3.91, "PBE0-D3(BJ)": 5.48}}, "atoms_about_M_at_the_top_Å": "Si(M) 0.00 0.00 0.00; N 1.38 -0.74 -0.68; N -0.58 -0.43 1.55; H(H) 0.50 1.74 0.21; C -1.44 -0.76 -0.95; F(Y) 1.47 1.21 0.92; C(X) -0.50 2.02 -0.48; H -1.36 0.20 1.75; H 2.25 -0.51 -0.21; H -0.63 1.82 -1.54; H -1.46 2.10 0.04; Si -0.97 -2.67 -0.69; H 0.59 0.88 2.79; H -0.04 3.02 -0.43; H 2.57 2.81 -0.66; H 1.46 3.47 2.34; H 2.93 1.61 3.15; H -0.87 4.68 0.28", "rates": {"25 °C": {"log10_prefactor_per_s": 13.3, "log10_rate_once_there_per_s": -13.6, "log10_rate_at_1_bar_per_s": -13.7, "its_range_over_the_methods": [-15.6, -12.8], "free_energy_of_reaction_eV": -1.53}, "400 °C": {"log10_prefactor_per_s": 12.7, "log10_rate_once_there_per_s": 0.8, "log10_rate_at_1_bar_per_s": -2.4, "its_range_over_the_methods": [-3.7, -2.4], "free_energy_of_reaction_eV": -1.5}, "900 °C": {"log10_prefactor_per_s": 12.5, "log10_rate_once_there_per_s": 5.7, "log10_rate_at_1_bar_per_s": 1.1, "its_range_over_the_methods": [0.3, 1.1], "free_energy_of_reaction_eV": -1.43}}}}, {"cell": 5, "atoms_M_and_X": [19, 84], "chosen_for": "being typical", "outcome": "The path has one saddle. The barrier counts from another minimum of the molecule's, which lies 0.74 eV under the path's start.", "over_the_free_gas_and_the_bare_film_eV": {"before the top": {"r²SCAN+rVV10": -0.24, "r²SCAN": -0.1, "rev-vdW-DF2": -0.14, "PBE0-D3(BJ)": -0.16}, "top": {"r²SCAN+rVV10": 1.5, "r²SCAN": 1.65, "rev-vdW-DF2": 1.53, "PBE0-D3(BJ)": 1.68}, "products": {"r²SCAN+rVV10": -1.73, "r²SCAN": -1.88, "rev-vdW-DF2": -1.58, "PBE0-D3(BJ)": -1.53}}, "barrier_eV": {"r²SCAN+rVV10": 1.74, "r²SCAN": 1.75, "rev-vdW-DF2": 1.67, "PBE0-D3(BJ)": 1.84}, "r²SCAN+rVV10": {"zero-point_energies_to_add_eV": {"before the top": 0.05, "top": -0.04, "products": 0.03}, "top's_imaginary_wavenumber_with_the_rest_of_the_film_held_per_cm": 692, "bare_film": {"M's_neighbours_Å": "N 1.77, N 1.80, C 1.87, C 1.92", "X's_neighbours_Å": "H 1.09, H 1.09, H 1.10, Si 1.87", "angles_at_X_from_M_degrees": [107, 111, 115], "distances_Å": {"M–X": 1.87}, "Bader_charges": {"M": 2.91, "X": -0.72}, "gap_at_Γ_eV": {"r²SCAN+rVV10": 3.78, "PBE0-D3(BJ)": 5.41}}, "before the top": {"distances_Å": {"M–X": 1.86, "M–Y": 5.36, "Y–H": 0.95, "X–H": 3.88}, "Bader_charges": {"M": 2.91, "X": -0.69, "Y": -0.76, "H": 0.72}, "Y's_neighbours_Å": "H 0.95", "gap_at_Γ_eV": {"r²SCAN+rVV10": 3.79, "PBE0-D3(BJ)": 5.41}}, "top": {"distances_Å": {"M–X": 2.18, "M–Y": 2.17, "Y–H": 1.22, "X–H": 1.3}, "Bader_charges": {"M": 2.9, "X": -0.61, "Y": -0.79, "H": 0.45}, "gap_at_Γ_eV": {"r²SCAN+rVV10": 3.72, "PBE0-D3(BJ)": 5.35}}, "products": {"distances_Å": {"M–Y": 1.61}, "Bader_charges": {"M": 3.04, "Y": -0.87}, "Y's_neighbours_Å": "Si 1.61", "gap_at_Γ_eV": {"r²SCAN+rVV10": 3.8, "PBE0-D3(BJ)": 5.43}}, "atoms_about_M_at_the_top_Å": "Si(M) 0.00 0.00 0.00; N 0.35 1.14 -1.28; N -1.31 -1.12 -0.40; H(H) -0.69 1.12 1.31; C 1.64 -1.00 0.27; F(Y) -1.73 1.11 0.68; C(X) 0.50 1.07 1.83; H 1.42 1.46 1.38; H 2.42 -0.38 -0.21; H 1.86 -0.94 1.34; H 0.71 0.26 2.52; Si 1.02 0.19 -2.63; Si -0.74 -2.26 -1.61; N 0.46 -1.45 -2.58; H 0.08 1.90 2.42; Si -2.54 -1.58 0.81; H -1.34 2.98 -0.50; N -2.01 -1.09 2.41; H -2.40 -0.25 2.82; H -3.85 0.90 -0.74; H -3.23 2.03 1.52; H -0.94 3.60 2.36; H -3.45 2.53 -1.15", "rates": {"25 °C": {"log10_prefactor_per_s": 13.5, "log10_rate_once_there_per_s": -15.9, "log10_rate_at_1_bar_per_s": -18.9, "its_range_over_the_methods": [-21.8, -18.9], "free_energy_of_reaction_eV": -1.71}, "400 °C": {"log10_prefactor_per_s": 12.6, "log10_rate_once_there_per_s": -0.4, "log10_rate_at_1_bar_per_s": -5.2, "its_range_over_the_methods": [-6.5, -5.2], "free_energy_of_reaction_eV": -1.7}, "900 °C": {"log10_prefactor_per_s": 12.3, "log10_rate_once_there_per_s": 4.8, "log10_rate_at_1_bar_per_s": -0.4, "its_range_over_the_methods": [-1.2, -0.4], "free_energy_of_reaction_eV": -1.65}}}}], "run_times": ["r²SCAN+rVV10 relaxation of the film alone, in VASP, 5 runs (140 atoms): 214 to 271 s each on 16 vCPUs (AMD EPYC, Intel Xeon).", "a search for the reaction's paths with the learned potential PET-MAD and D3(BJ), 5 runs (142 atoms): 502 to 2,340 s each on 8 vCPUs (AMD EPYC, Intel Xeon).", "r²SCAN+rVV10 search for the saddle and its two sides, in VASP, with the learned potential PET-MAD choosing the steps, 6 runs (142 atoms): 1,785 to 4,298 s each on 16 vCPUs (AMD EPYC, Intel Xeon).", "r²SCAN+rVV10 relaxation of the products, in VASP, with the learned potential PET-MAD choosing the steps, 12 runs (137 atoms): 152 to 302 s each on 16 vCPUs (AMD EPYC, Intel Xeon).", "r²SCAN+rVV10 relaxation of the film once the gas is taken out, in VASP, with the learned potential PET-MAD choosing the steps, 6 runs (140 atoms): 166 to 347 s each on 16 vCPUs (AMD EPYC, Intel Xeon).", "a search for the molecule's other poses with the learned potential PET-MAD and D3(BJ), 6 runs (142 atoms): 95 to 135 s each on 4 vCPUs (AMD EPYC).", "single points in r²SCAN+rVV10, then rev-vdW-DF2, then r²SCAN, then PBE0-D3(BJ), in VASP, 25 runs (2 to 142 atoms): 166 to 1,468 s each on 16 vCPUs (AMD EPYC, Intel Xeon).", "r²SCAN+rVV10 vibrations of the reacting atoms, by finite differences, in VASP, 24 runs (137 to 142 atoms): 574 to 2,669 s each on 16 vCPUs (AMD EPYC, Intel Xeon).", "r²SCAN+rVV10 single points with no spin, opposed spins and as a triplet, in VASP, 12 runs (137 to 142 atoms): 366 to 704 s each on 16 vCPUs (AMD EPYC, Intel Xeon).", "r²SCAN+rVV10 relaxation of the intact molecule, in VASP, with the learned potential PET-MAD choosing the steps, 2 runs (142 atoms): 166 to 313 s each on 16 vCPUs (AMD EPYC).", "r²SCAN+rVV10 relaxation and vibrations of the free gas, in VASP, 2 runs (2 to 5 atoms): 341 to 632 s each on 16 vCPUs (Intel Xeon)."]}